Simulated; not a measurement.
{"formula": "La2Sn3", "space_group": "P-1", "property": "plasma frequency and Fermi velocity", "method": {"name": "r²SCAN", "program": "The DFT code and BoltzTraP2 26.3.1", "known_error": "In our tests on 28 metals, its plasma frequencies missed the measured ones by 13% in the median and were mostly too high, most of all in the magnets Fe and FeSn, at 1.7 and 2.6 times the measured."}, "notes": ["BoltzTraP2 interpolated the bands from 3991 irreducible k-points. The sums over the Fermi surface are at 300 K, without spin–orbit coupling. The plasma frequency is Drude's, unscreened. All electrons are taken to have one mean free path λ, which isn't calculated. Correlations that make electrons heavier are left out."], "values": {"plasma_frequency_eV": 2.0, "rms_fermi_velocity_1e5_m_per_s": 3.34, "resistivity_times_mean_free_path_1e-16_ohm_m2": 44.0, "lowest_plasma_frequency_eV": 1.64, "highest_plasma_frequency_eV": 2.27, "resistivity_times_mean_free_path_along_best_axis_1e-16_ohm_m2": 35.5, "resistivity_times_mean_free_path_along_worst_axis_1e-16_ohm_m2": 59.6}, "structure": {"cell": {"a": 6.572, "b": 8.758, "c": 11.383, "alpha": 107.55, "beta": 96.84, "gamma": 99.92}, "sites": [["La", "2i", 0.0417, 0.2463, 0.4476], ["La", "2i", 0.1321, 0.249, 0.8788], ["La", "2i", 0.3265, 0.536, 0.2451], ["La", "2i", 0.4417, 0.0706, 0.1648], ["Sn", "2i", 0.0511, 0.8486, 0.8798], ["Sn", "2i", 0.1822, 0.5439, 0.7241], ["Sn", "2i", 0.2248, 0.9078, 0.3655], ["Sn", "2i", 0.333, 0.0983, 0.6339], ["Sn", "2i", 0.3463, 0.6663, 0.9953], ["Sn", "2i", 0.437, 0.6611, 0.5533]], "relaxed_in": "r²SCAN", "starting_structure": "a calculated one from the Materials Project"}, "ground_state": {"method": "r²SCAN", "program": "dft", "energy_above_hull_meV_per_atom": 0, "magnetic_order": "none"}, "notes_on_the_results": {"notes": ["The plasma frequency is 2.27 eV at 11° from [1−10], 2.03 at 19° from the normal to the ab plane and 1.64 at 25° from [110], with a root mean square of 2.00. On their own k-mesh, these sums have 0.41 states per eV and atom at the Fermi level.", "The resistivity times λ is 35.5 × 10⁻¹⁶ Ω m² at 18° from [1−11], 43.0 at 19° from [10−1] and 59.6 at 28° from [110], with a harmonic mean of 44.0."]}, "run_times": {"this_property": ["r²SCAN single point with band energies, 11 runs (20 atoms, 96 k-points): from 72 s (bands at 320 k-points) to 6.5 min (bands at 1,330 k-points) on 16 vCPUs, summing to 40 min.", "BoltzTraP2, band interpolation and Boltzmann transport, 4 runs (20 atoms): from 2 s (6 bands, 71 irreducible k-points) to 7 s (7 bands, 1,431 irreducible k-points) on 4 vCPUs (AMD EPYC), summing to 14 s.", "BoltzTraP2, band interpolation and Boltzmann transport (20 atoms, 7 bands, 3,991 irreducible k-points): 44 s on 32 vCPUs (AMD EPYC).", "Together these used 11 vCPU-hours."]}}